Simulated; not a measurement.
{"formula": "Cs3RbZn2Sn2", "space_group": "Pm", "property": "electric field gradients and quadrupole couplings", "method": {"name": "r²SCAN", "program": "dft", "known_error": "In our tests on 74 crystals, 83 quadrupole couplings of various elements lay typically 10% from the measured ones, and within 25% four times in five, though small ones can be far off."}, "notes": ["The gradients are for atoms at rest. Vzz is the tensor's principal value of largest size. A coupling is the size of eQVzz/h, for the isotope's tabulated quadrupole moment Q (Stone, IAEA, INDC(NDS)-0833, 2021). A site's number counts its element's sites in the structure's order.", "Spin–orbit coupling is left out, which can move the gradients at and beside Sn. In our tests it moved some heavy elements' by next to nothing, and Bi's in Bi₂Se₃ by over half."], "caution": "The crystal's structure or ground state is in some doubt; see the notes after the results.", "structure": {"cell": {"a": 6.953, "b": 6.975, "c": 7.579, "beta": 110.71}, "sites": [["Cs", "1a", 0, 0, 0], ["Cs", "1a", 0.3461, 0, 0.6827], ["Cs", "1b", 0.0625, 0.5, 0.3336], ["Rb", "1b", 0.7264, 0.5, 0.6553], ["Zn", "2c", 0.5301, 0.2493, 0.172], ["Sn", "1a", 0.7456, 0, 0.4109], ["Sn", "1b", 0.3289, 0.5, 0.925]], "relaxed_in": "r²SCAN", "starting_structure": "a calculated one from the Open Quantum Materials Database"}, "values": {"sites": {"Cs1": {"Vzz_1e21_V_per_m2": -4.93, "asymmetry": 0.32, "isotope": "133Cs", "quadrupole_coupling_size_MHz": 0.409, "highest_NQR_line_MHz": 0.087}, "Cs2": {"Vzz_1e21_V_per_m2": 2.39, "asymmetry": 0.48, "isotope": "133Cs", "quadrupole_coupling_size_MHz": 0.199, "highest_NQR_line_MHz": 0.042}, "Cs3": {"Vzz_1e21_V_per_m2": -4.25, "asymmetry": 0.55, "isotope": "133Cs", "quadrupole_coupling_size_MHz": 0.352, "highest_NQR_line_MHz": 0.073}, "Rb": {"Vzz_1e21_V_per_m2": 0.95, "asymmetry": 0.68, "isotope": "87Rb", "quadrupole_coupling_size_MHz": 3.07, "highest_NQR_line_MHz": 1.65}, "Zn": {"Vzz_1e21_V_per_m2": -13.0, "asymmetry": 0.34, "Vzz_axis": "towards a neighbouring Sn", "isotope": "67Zn", "quadrupole_coupling_size_MHz": 38.4, "highest_NQR_line_MHz": 11.3}, "Sn1": {"Vzz_1e21_V_per_m2": -1.98, "asymmetry": 0.61}, "Sn2": {"Vzz_1e21_V_per_m2": 1.85, "asymmetry": 0.08}}}, "ground_state": {"method": "r²SCAN", "program": "dft", "energy_above_hull_meV_per_atom": 1, "magnetic_order": "none"}, "notes_on_the_results": {"notes": ["The remaining notes are on the crystal's structure and ground state.", "The crystal's relaxation moved far from the starting structure.", "At its size, the gap in r²SCAN is typically 20 to 40% too narrow, by our tests, and can be under half the real one."]}, "run_times": {"this_property": ["r²SCAN single point with electric field gradients (8 atoms, 120 k-points): 42 s on 4 vCPUs (Intel Xeon)."]}}